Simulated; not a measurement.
{"material": "amorphous Si₀.₈Ti₀.₂O₂ on Ge", "family": "amorphous insulators on silicon, germanium and other cubic channels", "design": {"channel": "Ge", "host": "Si", "guest": "Ti", "share": 0.2, "nitrogen": 0}, "what": "one periodic stack of amorphous Si₀.₈Ti₀.₂O₂ and Ge(001), with two interfaces", "formula": "Ti9Ge88O106Si36", "method": "A stack is periodic, with two abrupt interfaces on Ge(001), and has no native oxide, interlayer, hydrogen or fixed charge. The insulator has just enough extra anions to take the electrons of the faces' cut bonds. The insulator was melted and quenched between the faces by the learned potential PET-MAD, with every mass set to 25 u, under restraints that keep the channel whole, its back bonds free of anions, the anions apart and the film unpolarised. Then r²SCAN relaxed it for up to about eight steps at one k-point, with the channel's inner planes held, and lined up the two sides by the potentials at their atoms. The insulator's edges are medians over 6 cells of the glass alone, which PET-MAD quenched and r²SCAN relaxed. They are from PBE0 with 1/ε∞ of exact exchange, in one snapshot of PET-MAD's zero-point and 300 K vibrations. The channel's edges are HSE06's at r²SCAN's lattice, with the valence edge raised as spin–orbit coupling raises r²SCAN's. The code is our DFT code, but for the channel's lattice and spin–orbit shift and the glass's ε∞, which are VASP's.", "check_against_measurements": {"summary": "This method failed its check, against internal photoemission from one group on 12 channels and photoemission from seven groups on silicon. Between channels, a change in the insulator's conduction edge over the channel's valence edge was 0.68 eV off (root mean square), where 0.5 was allowed and predicting no change gives 0.70. A change of insulator was 0.69 eV off for electrons, against 0.64, and 0.87 for holes, against 0.92. Without silica, both were about twice as far off as predicting no change. Against internal photoemission, the conduction edges of insulators other than silica lay 0.5 eV too low on silicon, on average, and 0.5 eV too high on germanium. Barriers for holes were 0.7 eV too high on average, and Al₂O₃'s and HfO₂'s on silicon 0.9 to 2.3 eV too high. Nine of the alloy channels weren't compared, SiGe among them. The channel's gap, which the barrier for electrons subtracts, is unchecked, as are the density, the permittivity and the bonds.", "properties": {}}, "caveats": ["The potential feels no long-range field, and it sets where the ions near the interface end up, and so the interface's dipole. Melting eight pairs again in r²SCAN moved their mean barriers by up to 0.7 eV, and the standard errors leave that out.", "A stack has a gap if r²SCAN gives it over 0.3 eV at its one k-point. The others are averaged in, and the mean is unsound if they are the majority.", "By our own rule, a cell is partly crystallised if its cations' strongest Bragg peak is over half a perfect crystal's. Glassy ones have 0.15 to 0.4 of it, and some lie between.", "The hybrid's gaps of these glasses can miss those of real films by about 2 eV either way. Silica's is 9.9 eV against a measured 8.9 (Afanas'ev and Stesmans, 2000)."], "this_stack": {"electron_barrier_ev": 2.626, "hole_barrier_ev": 4.514, "r2scan_gap_at_one_k_point_ev": 0.903}, "mean_of_all_stacks": {"electron_barrier_ev": 2.735, "hole_barrier_ev": 4.405, "percent_with_a_gap": 80.0}, "partly_crystallised": false, "strongest_bragg_peak_of_the_cations": 0.186, "mean_atom_of_the_channel_faces": {"bonds_to_insulator_anions": 2.062, "bonds_to_insulator_cations": 0.0, "bonds_along_the_face": 0.0, "share_with_under_four_bonds": 0.0}, "largest_force_left_ev_angstrom": 0.041, "quench_ps": 13.8, "structure_from_learned_potential": {"lattice_angstrom": [[11.361, 0.0, 0.0], [0.0, 11.361, 0.0], [0.0, 0.0, 32.862]], "sites_fractional": [["Ge", 0.0011, 0.9797, 0.4365], ["Ge", 0.2754, 0.256, 0.4418], ["Ge", 0.0351, 0.517, 0.4278], ["Ge", 0.2366, 0.7241, 0.427], ["Ge", 0.524, 0.0189, 0.4346], ["Ge", 0.7204, 0.2277, 0.4252], ["Ge", 0.531, 0.5198, 0.4286], ["Ge", 0.747, 0.7357, 0.4304], ["Ge", 0.1454, 0.3704, 0.3911], ["Ge", 0.3745, 0.1207, 0.3925], ["Ge", 0.1314, 0.8764, 0.3883], ["Ge", 0.3802, 0.6195, 0.3873], ["Ge", 0.6187, 0.3704, 0.3837], ["Ge", 0.8765, 0.1131, 0.3922], ["Ge", 0.6314, 0.8788, 0.3906], ["Ge", 0.8852, 0.6237, 0.388], ["Ge", 0.0042, 0.2475, 0.3499], ["Ge", 0.2532, 0.0019, 0.3464], ["Ge", 0.0025, 0.754, 0.3456], ["Ge", 0.2544, 0.4983, 0.345], ["Ge", 0.4906, 0.2455, 0.3451], ["Ge", 0.752, 0.0005, 0.3459], ["Ge", 0.5026, 0.7537, 0.3471], ["Ge", 0.7532, 0.4997, 0.3458], ["Ge", 0.125, 0.125, 0.3025], ["Ge", 0.375, 0.375, 0.3025], ["Ge", 0.125, 0.625, 0.3025], ["Ge", 0.375, 0.875, 0.3025], ["Ge", 0.625, 0.125, 0.3025], ["Ge", 0.875, 0.375, 0.3025], ["Ge", 0.625, 0.625, 0.3025], ["Ge", 0.875, 0.875, 0.3025], ["Ge", 0.0, 0.0, 0.2593], ["Ge", 0.25, 0.25, 0.2593], ["Ge", 0.0, 0.5, 0.2593], ["Ge", 0.25, 0.75, 0.2593], ["Ge", 0.5, 0.0, 0.2593], ["Ge", 0.75, 0.25, 0.2593], ["Ge", 0.5, 0.5, 0.2593], ["Ge", 0.75, 0.75, 0.2593], ["Ge", 0.125, 0.375, 0.2161], ["Ge", 0.375, 0.125, 0.2161], ["Ge", 0.125, 0.875, 0.2161], ["Ge", 0.375, 0.625, 0.2161], ["Ge", 0.625, 0.375, 0.2161], ["Ge", 0.875, 0.125, 0.2161], ["Ge", 0.625, 0.875, 0.2161], ["Ge", 0.875, 0.625, 0.2161], ["Ge", 0.0, 0.25, 0.1729], ["Ge", 0.25, 0.0, 0.1729], ["Ge", 0.0, 0.75, 0.1729], ["Ge", 0.25, 0.5, 0.1729], ["Ge", 0.5, 0.25, 0.1729], ["Ge", 0.75, 0.0, 0.1729], ["Ge", 0.5, 0.75, 0.1729], ["Ge", 0.75, 0.5, 0.1729], ["Ge", 0.125, 0.125, 0.1296], ["Ge", 0.375, 0.375, 0.1296], ["Ge", 0.125, 0.625, 0.1296], ["Ge", 0.375, 0.875, 0.1296], ["Ge", 0.625, 0.125, 0.1296], ["Ge", 0.875, 0.375, 0.1296], ["Ge", 0.625, 0.625, 0.1296], ["Ge", 0.875, 0.875, 0.1296], ["Ge", 0.9914, 0.0111, 0.0874], ["Ge", 0.2508, 0.2482, 0.0842], ["Ge", 0.9985, 0.503, 0.0835], ["Ge", 0.2443, 0.755, 0.085], ["Ge", 0.501, 0.0033, 0.0876], ["Ge", 0.7449, 0.2571, 0.0856], ["Ge", 0.4955, 0.5055, 0.0874], ["Ge", 0.7515, 0.7495, 0.0852], ["Ge", 0.1188, 0.3694, 0.0407], ["Ge", 0.3941, 0.1331, 0.0423], ["Ge", 0.1131, 0.8876, 0.0454], ["Ge", 0.37, 0.625, 0.043], ["Ge", 0.6269, 0.3943, 0.0444], ["Ge", 0.8749, 0.1404, 0.0425], ["Ge", 0.626, 0.883, 0.0453], ["Ge", 0.8749, 0.6312, 0.0383], ["Ge", 0.9669, 0.2827, 0.9932], ["Ge", 0.2593, 0.9998, 0.0081], ["Ge", 0.9756, 0.7894, 0.9985], ["Ge", 0.2636, 0.4768, 0.0015], ["Ge", 0.4961, 0.2899, 0.9984], ["Ge", 0.7649, 0.9985, 0.0034], ["Ge", 0.5227, 0.7347, 0.0049], ["Ge", 0.7475, 0.5058, 0.9948], ["O", 0.6916, 0.1719, 0.6619], ["O", 0.64, 0.6206, 0.802], ["O", 0.615, 0.669, 0.8806], ["O", 0.629, 0.6379, 0.4314], ["Si", 0.8939, 0.3141, 0.5668], ["Si", 0.9442, 0.7313, 0.9113], ["Si", 0.1453, 0.0975, 0.5026], ["O", 0.3115, 0.273, 0.6746], ["O", 0.9023, 0.1697, 0.7024], ["O", 0.8616, 0.3932, 0.9884], ["O", 0.2228, 0.1822, 0.8293], ["Si", 0.528, 0.8957, 0.7955], ["O", 0.2566, 0.3861, 0.7403], ["Si", 0.2673, 0.084, 0.9195], ["O", 0.3312, 0.5735, 0.6927], ["O", 0.3204, 0.8766, 0.5405], ["O", 0.8345, 0.0504, 0.8892], ["O", 0.3644, 0.361, 0.8454], ["O", 0.1408, 0.6164, 0.4484], ["O", 0.2678, 0.7054, 0.9101], ["O", 0.0136, 0.9916, 0.7322], ["O", 0.2308, 0.097, 0.9668], ["Si", 0.1191, 0.102, 0.8477], ["O", 0.3704, 0.1792, 0.7457], ["Ti", 0.0913, 0.1412, 0.6047], ["O", 0.5468, 0.4119, 0.5941], ["O", 0.9883, 0.2411, 0.9414], ["Si", 0.7724, 0.2258, 0.698], ["O", 0.5683, 0.3987, 0.8826], ["O", 0.4622, 0.9627, 0.4805], ["O", 0.9793, 0.4286, 0.4674], ["O", 0.8965, 0.647, 0.5829], ["O", 0.5791, 0.3084, 0.5238], ["O", 0.8726, 0.9005, 0.9841], ["O", 0.629, 0.125, 0.4518], ["Si", 0.2412, 0.3599, 0.6433], ["O", 0.0245, 0.0813, 0.4762], ["O", 0.8107, 0.4979, 0.5167], ["O", 0.6119, 0.7659, 0.5972], ["O", 0.1378, 0.1878, 0.7218], ["O", 0.0869, 0.977, 0.8279], ["O", 0.2019, 0.2225, 0.4879], ["Si", 0.71, 0.0264, 0.912], ["Ti", 0.3834, 0.9277, 0.6582], ["Si", 0.5886, 0.121, 0.8388], ["O", 0.7826, 0.7623, 0.4822], ["O", 0.3714, 0.3752, 0.985], ["Si", 0.652, 0.9185, 0.7219], ["O", 0.0223, 0.5662, 0.8145], ["Ti", 0.2467, 0.8494, 0.588], ["Si", 0.9515, 0.7807, 0.5862], ["O", 0.6075, 0.8377, 0.7594], ["O", 0.8164, 0.7072, 0.9315], ["Si", 0.6195, 0.3083, 0.5717], ["O", 0.7084, 0.001, 0.6098], ["O", 0.4112, 0.9605, 0.7773], ["O", 0.9149, 0.8481, 0.5436], ["Si", 0.4931, 0.6968, 0.6097], ["Si", 0.9096, 0.9125, 0.753], ["Si", 0.6136, 0.5487, 0.7603], ["O", 0.443, 0.6073, 0.5757], ["Si", 0.2497, 0.5632, 0.9129], ["Ti", 0.0177, 0.6272, 0.763], ["O", 0.1583, 0.6016, 0.7397], ["O", 0.6867, 0.4829, 0.945], ["O", 0.4519, 0.152, 0.8324], ["O", 0.6716, 0.8883, 0.913], ["Si", 0.9147, 0.558, 0.545], ["O", 0.4162, 0.7978, 0.6935], ["O", 0.9868, 0.8447, 0.4647], ["Ti", 0.9329, 0.9701, 0.8487], ["Si", 0.9153, 0.7777, 0.5005], ["O", 0.8919, 0.2772, 0.5188], ["O", 0.6925, 0.2128, 0.7391], ["O", 0.146, 0.0716, 0.8952], ["O", 0.7993, 0.3667, 0.6931], ["O", 0.7662, 0.2959, 0.9039], ["Si", 0.4208, 0.4673, 0.5814], ["O", 0.8121, 0.3741, 0.7744], ["O", 0.4489, 0.5664, 0.8394], ["O", 0.6141, 0.1037, 0.8867], ["O", 0.1305, 0.0839, 0.5513], ["O", 0.9677, 0.44, 0.5675], ["O", 0.7898, 0.9489, 0.7283], ["O", 0.5883, 0.4088, 0.7713], ["O", 0.1942, 0.531, 0.9572], ["Si", 0.6496, 0.3619, 0.9215], ["Si", 0.4171, 0.0452, 0.7373], ["O", 0.71, 0.0692, 0.9596], ["Ti", 0.9167, 0.2558, 0.8921], ["O", 0.2316, 0.9978, 0.4821], ["O", 0.302, 0.8621, 0.9846], ["Si", 0.8586, 0.3865, 0.4891], ["O", 0.6098, 0.9951, 0.817], ["O", 0.3478, 0.9672, 0.9111], ["O", 0.5793, 0.1846, 0.5912], ["O", 0.7589, 0.3454, 0.458], ["Ti", 0.348, 0.8237, 0.9341], ["O", 0.8774, 0.8336, 0.6238], ["O", 0.9524, 0.7749, 0.7534], ["O", 0.3353, 0.1962, 0.9004], ["O", 0.3777, 0.5005, 0.9107], ["O", 0.0331, 0.7594, 0.9495], ["Si", 0.8269, 0.451, 0.7319], ["O", 0.1729, 0.2719, 0.6126], ["O", 0.6521, 0.6649, 0.9856], ["O", 0.2554, 0.9704, 0.6214], ["O", 0.953, 0.2121, 0.5935], ["O", 0.4931, 0.7918, 0.8266], ["Si", 0.4692, 0.377, 0.502], ["O", 0.9419, 0.8331, 0.8772], ["Si", 0.6864, 0.3033, 0.7773], ["O", 0.7576, 0.3296, 0.5805], ["O", 0.5718, 0.2775, 0.9517], ["O", 0.7304, 0.5557, 0.7324], ["O", 0.5161, 0.6304, 0.6526], ["Si", 0.3442, 0.2236, 0.8515], ["O", 0.3157, 0.7837, 0.4682], ["Ti", 0.7176, 0.8532, 0.6272], ["O", 0.5109, 0.613, 0.7353], ["O", 0.327, 0.0061, 0.7014], ["O", 0.6561, 0.8525, 0.6779], ["Si", 0.2671, 0.2524, 0.7216], ["O", 0.38, 0.7885, 0.6158], ["O", 0.9754, 0.6492, 0.5115], ["Si", 0.2235, 0.502, 0.7125], ["O", 0.4934, 0.7702, 0.951], ["O", 0.0622, 0.0794, 0.6553], ["Si", 0.0308, 0.1068, 0.703], ["Si", 0.3355, 0.905, 0.4928], ["O", 0.1733, 0.5142, 0.8751], ["O", 0.5547, 0.0267, 0.7216], ["O", 0.9754, 0.6074, 0.8914], ["Si", 0.4428, 0.4552, 0.8698], ["O", 0.5141, 0.498, 0.481], ["O", 0.9774, 0.388, 0.8691], ["O", 0.0942, 0.7895, 0.5905], ["O", 0.1593, 0.4447, 0.6719], ["Si", 0.4444, 0.658, 0.6947], ["O", 0.9861, 0.1569, 0.8499], ["O", 0.9519, 0.5145, 0.7318], ["Si", 0.5508, 0.6645, 0.8369], ["O", 0.5014, 0.0236, 0.6412], ["O", 0.4096, 0.3067, 0.464], ["O", 0.6668, 0.2254, 0.8179], ["O", 0.8708, 0.945, 0.7998], ["Ti", 0.6625, 0.7346, 0.9273], ["Si", 0.036, 0.5164, 0.8607], ["O", 0.324, 0.4415, 0.6155], ["O", 0.3783, 0.4116, 0.5382], ["Si", 0.6179, 0.099, 0.6277]]}, "structure_after_r2scan": {"lattice_angstrom": [[11.361, 0.0, 0.0], [0.0, 11.361, 0.0], [0.0, 0.0, 32.862]], "sites_fractional": [["Ge", 0.9962, 0.9705, 0.436], ["Ge", 0.2669, 0.2494, 0.4402], ["Ge", 0.0304, 0.5114, 0.4275], ["Ge", 0.2322, 0.7184, 0.4274], ["Ge", 0.5195, 0.0142, 0.4337], ["Ge", 0.7156, 0.221, 0.4239], ["Ge", 0.527, 0.5138, 0.4284], ["Ge", 0.7385, 0.7287, 0.4312], ["Ge", 0.1417, 0.3682, 0.3903], ["Ge", 0.3699, 0.116, 0.3923], ["Ge", 0.1295, 0.8716, 0.3887], ["Ge", 0.3777, 0.6161, 0.3877], ["Ge", 0.6166, 0.3668, 0.3833], ["Ge", 0.8743, 0.1084, 0.3925], ["Ge", 0.6296, 0.875, 0.3908], ["Ge", 0.8798, 0.6204, 0.3895], ["Ge", 0.0019, 0.2442, 0.3491], ["Ge", 0.25, 0.9979, 0.3456], ["Ge", 0.9986, 0.7504, 0.3458], ["Ge", 0.2524, 0.4966, 0.3444], ["Ge", 0.4872, 0.2428, 0.3446], ["Ge", 0.7494, 0.9978, 0.3454], ["Ge", 0.5006, 0.7507, 0.3468], ["Ge", 0.7508, 0.4975, 0.3454], ["Ge", 0.125, 0.125, 0.3025], ["Ge", 0.375, 0.375, 0.3025], ["Ge", 0.125, 0.625, 0.3025], ["Ge", 0.375, 0.875, 0.3025], ["Ge", 0.625, 0.125, 0.3025], ["Ge", 0.875, 0.375, 0.3025], ["Ge", 0.625, 0.625, 0.3025], ["Ge", 0.875, 0.875, 0.3025], ["Ge", 0.0, 0.0, 0.2593], ["Ge", 0.25, 0.25, 0.2593], ["Ge", 0.0, 0.5, 0.2593], ["Ge", 0.25, 0.75, 0.2593], ["Ge", 0.5, 0.0, 0.2593], ["Ge", 0.75, 0.25, 0.2593], ["Ge", 0.5, 0.5, 0.2593], ["Ge", 0.75, 0.75, 0.2593], ["Ge", 0.125, 0.375, 0.2161], ["Ge", 0.375, 0.125, 0.2161], ["Ge", 0.125, 0.875, 0.2161], ["Ge", 0.375, 0.625, 0.2161], ["Ge", 0.625, 0.375, 0.2161], ["Ge", 0.875, 0.125, 0.2161], ["Ge", 0.625, 0.875, 0.2161], ["Ge", 0.875, 0.625, 0.2161], ["Ge", 0.0, 0.25, 0.1729], ["Ge", 0.25, 0.0, 0.1729], ["Ge", 0.0, 0.75, 0.1729], ["Ge", 0.25, 0.5, 0.1729], ["Ge", 0.5, 0.25, 0.1729], ["Ge", 0.75, 0.0, 0.1729], ["Ge", 0.5, 0.75, 0.1729], ["Ge", 0.75, 0.5, 0.1729], ["Ge", 0.125, 0.125, 0.1296], ["Ge", 0.375, 0.375, 0.1296], ["Ge", 0.125, 0.625, 0.1296], ["Ge", 0.375, 0.875, 0.1296], ["Ge", 0.625, 0.125, 0.1296], ["Ge", 0.875, 0.375, 0.1296], ["Ge", 0.625, 0.625, 0.1296], ["Ge", 0.875, 0.875, 0.1296], ["Ge", 0.9928, 0.0091, 0.0876], ["Ge", 0.2506, 0.2477, 0.085], ["Ge", 0.9976, 0.503, 0.0839], ["Ge", 0.2459, 0.754, 0.0853], ["Ge", 0.5017, 0.0026, 0.0879], ["Ge", 0.7447, 0.2568, 0.0865], ["Ge", 0.4943, 0.5067, 0.0874], ["Ge", 0.7505, 0.7498, 0.0854], ["Ge", 0.1185, 0.3682, 0.0414], ["Ge", 0.3925, 0.1313, 0.043], ["Ge", 0.114, 0.8846, 0.0453], ["Ge", 0.37, 0.626, 0.0415], ["Ge", 0.6245, 0.391, 0.0453], ["Ge", 0.8725, 0.1378, 0.0434], ["Ge", 0.6247, 0.8823, 0.0447], ["Ge", 0.8731, 0.6304, 0.0383], ["Ge", 0.9655, 0.2792, 0.9953], ["Ge", 0.2598, 0.9977, 0.009], ["Ge", 0.9758, 0.7875, 0.9993], ["Ge", 0.2634, 0.4741, 0.0025], ["Ge", 0.4926, 0.2869, 0.0001], ["Ge", 0.7659, 0.9953, 0.0041], ["Ge", 0.5228, 0.7357, 0.0039], ["Ge", 0.7466, 0.5006, 0.9966], ["O", 0.6893, 0.1567, 0.6607], ["O", 0.6423, 0.6094, 0.802], ["O", 0.6262, 0.6619, 0.8809], ["O", 0.6148, 0.6388, 0.4349], ["Si", 0.8818, 0.3055, 0.5648], ["Si", 0.9447, 0.7297, 0.9127], ["Si", 0.1379, 0.0912, 0.502], ["O", 0.3024, 0.2633, 0.6732], ["O", 0.8979, 0.1562, 0.7018], ["O", 0.8679, 0.3962, 0.9907], ["O", 0.2244, 0.1787, 0.8295], ["Si", 0.5286, 0.8871, 0.7962], ["O", 0.2497, 0.37, 0.7405], ["Si", 0.2653, 0.0836, 0.9198], ["O", 0.3247, 0.5584, 0.6939], ["O", 0.3224, 0.8724, 0.5414], ["O", 0.8379, 0.0561, 0.8903], ["O", 0.3645, 0.3577, 0.8458], ["O", 0.1375, 0.6091, 0.4482], ["O", 0.2673, 0.7, 0.9118], ["O", 0.0112, 0.9777, 0.7308], ["O", 0.2346, 0.0949, 0.9674], ["Si", 0.1177, 0.104, 0.8485], ["O", 0.3674, 0.1658, 0.7438], ["Ti", 0.076, 0.1367, 0.6033], ["O", 0.5285, 0.3767, 0.5972], ["O", 0.9823, 0.2329, 0.9436], ["Si", 0.7685, 0.2134, 0.6967], ["O", 0.5664, 0.3921, 0.8845], ["O", 0.4583, 0.954, 0.4791], ["O", 0.9729, 0.419, 0.4662], ["O", 0.8952, 0.6346, 0.5812], ["O", 0.5702, 0.2972, 0.5236], ["O", 0.8747, 0.8994, 0.9846], ["O", 0.6236, 0.1207, 0.451], ["Si", 0.2287, 0.3519, 0.6434], ["O", 0.0151, 0.0642, 0.4782], ["O", 0.8037, 0.4893, 0.5153], ["O", 0.6189, 0.7409, 0.5999], ["O", 0.1336, 0.1726, 0.7206], ["O", 0.0889, 0.9746, 0.8311], ["O", 0.1845, 0.2172, 0.4847], ["Si", 0.713, 0.0249, 0.9125], ["Ti", 0.385, 0.9095, 0.6585], ["Si", 0.5893, 0.1143, 0.8387], ["O", 0.7759, 0.7554, 0.4831], ["O", 0.3681, 0.3699, 0.9856], ["Si", 0.6507, 0.9043, 0.7222], ["O", 0.0158, 0.5516, 0.815], ["Ti", 0.2518, 0.828, 0.5879], ["Si", 0.9548, 0.766, 0.5851], ["O", 0.6059, 0.826, 0.7603], ["O", 0.8196, 0.7023, 0.9344], ["Si", 0.6117, 0.2895, 0.5711], ["O", 0.7116, 0.9782, 0.6113], ["O", 0.4109, 0.9501, 0.7778], ["O", 0.918, 0.836, 0.543], ["Si", 0.498, 0.6741, 0.6116], ["Si", 0.9083, 0.9022, 0.7537], ["Si", 0.608, 0.5362, 0.7611], ["O", 0.452, 0.5837, 0.5773], ["Si", 0.2471, 0.558, 0.9139], ["Ti", 0.0116, 0.6145, 0.764], ["O", 0.1535, 0.5866, 0.7421], ["O", 0.6852, 0.4747, 0.9471], ["O", 0.4537, 0.1491, 0.832], ["O", 0.6811, 0.8852, 0.9123], ["Si", 0.9099, 0.5469, 0.5429], ["O", 0.4138, 0.7807, 0.6939], ["O", 0.9791, 0.8323, 0.4623], ["Ti", 0.9341, 0.9691, 0.8495], ["Si", 0.9108, 0.7677, 0.4994], ["O", 0.8793, 0.2674, 0.5171], ["O", 0.6874, 0.2038, 0.7378], ["O", 0.141, 0.083, 0.8968], ["O", 0.7968, 0.3541, 0.6912], ["O", 0.7628, 0.2884, 0.906], ["Si", 0.4128, 0.4473, 0.5823], ["O", 0.8085, 0.3649, 0.7722], ["O", 0.453, 0.5624, 0.8415], ["O", 0.6141, 0.0971, 0.8866], ["O", 0.1248, 0.0839, 0.5512], ["O", 0.9614, 0.4273, 0.5649], ["O", 0.7878, 0.9363, 0.7292], ["O", 0.5843, 0.3969, 0.7728], ["O", 0.191, 0.5239, 0.9578], ["Si", 0.6466, 0.3551, 0.9236], ["Si", 0.4153, 0.0313, 0.7369], ["O", 0.7113, 0.066, 0.9599], ["Ti", 0.9127, 0.2468, 0.8943], ["O", 0.2294, 0.994, 0.4834], ["O", 0.3075, 0.8616, 0.9851], ["Si", 0.851, 0.3785, 0.4874], ["O", 0.6098, 0.9886, 0.8167], ["O", 0.3367, 0.9624, 0.9095], ["O", 0.5887, 0.1581, 0.5876], ["O", 0.7498, 0.3414, 0.4565], ["Ti", 0.347, 0.8217, 0.9343], ["O", 0.8846, 0.8166, 0.6241], ["O", 0.9491, 0.7642, 0.7556], ["O", 0.339, 0.1919, 0.9005], ["O", 0.375, 0.4952, 0.9116], ["O", 0.0354, 0.7576, 0.9503], ["Si", 0.8198, 0.4412, 0.7296], ["O", 0.1543, 0.2686, 0.613], ["O", 0.6508, 0.6631, 0.985], ["O", 0.2568, 0.944, 0.6229], ["O", 0.9355, 0.2019, 0.5926], ["O", 0.4993, 0.7846, 0.8285], ["Si", 0.4604, 0.3652, 0.5015], ["O", 0.9386, 0.8346, 0.8796], ["Si", 0.6843, 0.2927, 0.7765], ["O", 0.7469, 0.3269, 0.5791], ["O", 0.5693, 0.2702, 0.9536], ["O", 0.7182, 0.5411, 0.7301], ["O", 0.5145, 0.6095, 0.6552], ["Si", 0.3461, 0.2199, 0.8517], ["O", 0.306, 0.7769, 0.4701], ["Ti", 0.7239, 0.8313, 0.629], ["O", 0.5007, 0.5998, 0.7383], ["O", 0.3259, 0.989, 0.7013], ["O", 0.657, 0.8345, 0.6791], ["Si", 0.2621, 0.2381, 0.7205], ["O", 0.3859, 0.7676, 0.6153], ["O", 0.9697, 0.6376, 0.5092], ["Si", 0.2169, 0.488, 0.714], ["O", 0.4962, 0.7736, 0.9497], ["O", 0.0567, 0.0672, 0.6535], ["Si", 0.0265, 0.0928, 0.7015], ["Si", 0.3323, 0.8994, 0.4931], ["O", 0.1701, 0.51, 0.876], ["O", 0.553, 0.0121, 0.7211], ["O", 0.9744, 0.6085, 0.8906], ["Si", 0.4424, 0.4503, 0.8713], ["O", 0.5039, 0.4858, 0.4804], ["O", 0.9736, 0.3829, 0.8727], ["O", 0.0983, 0.7694, 0.5886], ["O", 0.1493, 0.4352, 0.6734], ["Si", 0.4393, 0.6408, 0.6963], ["O", 0.9842, 0.1562, 0.8485], ["O", 0.9421, 0.5105, 0.7303], ["Si", 0.5578, 0.6569, 0.8379], ["O", 0.5018, 0.0073, 0.6405], ["O", 0.4009, 0.2909, 0.4647], ["O", 0.671, 0.2153, 0.8176], ["O", 0.8741, 0.9415, 0.8003], ["Ti", 0.6664, 0.7326, 0.9278], ["Si", 0.0321, 0.5097, 0.8622], ["O", 0.3097, 0.4345, 0.6152], ["O", 0.37, 0.3986, 0.5383], ["Si", 0.62, 0.0786, 0.6266]]}, "definitions": "The barrier for holes is the channel's valence edge less the insulator's, and that for electrons is the insulator's conduction edge less the channel's. By our own rule, the glass's valence edge passes over one filled level for every 20 anions, which in oxides usually puts it 0.2 to 0.7 eV under the highest, and with nitrogen can put it further. Its conduction edge passes over up to as many empty levels that are spread over fewer than ten atoms.", "run_times": ["r²SCAN and HSE06 on the channel's crystal in our DFT code (8 atoms): 44 s on 16 vCPUs (Intel Xeon).", "melt, quench and vibrations of the glass with PET-MAD, 6 runs (120 atoms): 1,881 to 2,859 s each on 4 vCPUs (AMD EPYC).", "r²SCAN relaxation of the glass in our DFT code, 6 runs (120 atoms): 203 to 392 s each on 16 vCPUs (AMD EPYC).", "levels of the glass in our DFT code, once with HSE06 and twice with dielectric-dependent PBE0, 6 runs (120 atoms): 291 to 526 s each on 16 vCPUs (AMD EPYC, Intel Xeon).", "melt and quench of the insulator on the channel with PET-MAD, 10 runs (239 atoms): 652 to 1,787 s each on 16 vCPUs (AMD EPYC, Intel Xeon).", "r²SCAN relaxation of the stack in our DFT code, 10 runs (239 atoms): 245 to 941 s each on 16 vCPUs (AMD EPYC, Intel Xeon)."]}